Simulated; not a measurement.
{"material": "amorphous La₀.₈Si₀.₂O₁.₆ on Si", "family": "amorphous insulators on silicon, germanium and other cubic channels", "design": {"channel": "Si", "host": "La", "guest": "Si", "share": 0.2, "nitrogen": 0}, "what": "one periodic stack of amorphous La₀.₈Si₀.₂O₁.₆ and Si(001), with two interfaces", "formula": "La32O80Si96", "method": "A stack is periodic, with two abrupt interfaces on Si(001), and has no native oxide, interlayer, hydrogen or fixed charge. The insulator has just enough extra anions to take the electrons of the faces' cut bonds. The insulator was melted and quenched between the faces by the learned potential PET-MAD, with every mass set to 25 u, under restraints that keep the channel whole, its back bonds free of anions, the anions apart and the film unpolarised. Then r²SCAN relaxed it for up to about eight steps at one k-point, with the channel's inner planes held, and lined up the two sides by the potentials at their atoms. The insulator's edges are medians over 6 cells of the glass alone, which PET-MAD quenched and r²SCAN relaxed. They are from PBE0 with 1/ε∞ of exact exchange, in one snapshot of PET-MAD's zero-point and 300 K vibrations. The channel's edges are HSE06's at r²SCAN's lattice, with the valence edge raised as spin–orbit coupling raises r²SCAN's. The code is our DFT code, but for the channel's lattice and spin–orbit shift and the glass's ε∞, which are VASP's.", "check_against_measurements": {"summary": "This method failed its check, against internal photoemission from one group on 12 channels and photoemission from seven groups on silicon. Between channels, a change in the insulator's conduction edge over the channel's valence edge was 0.68 eV off (root mean square), where 0.5 was allowed and predicting no change gives 0.70. A change of insulator was 0.69 eV off for electrons, against 0.64, and 0.87 for holes, against 0.92. Without silica, both were about twice as far off as predicting no change. Against internal photoemission, the conduction edges of insulators other than silica lay 0.5 eV too low on silicon, on average, and 0.5 eV too high on germanium. Barriers for holes were 0.7 eV too high on average, and Al₂O₃'s and HfO₂'s on silicon 0.9 to 2.3 eV too high. Nine of the alloy channels weren't compared, SiGe among them. The channel's gap, which the barrier for electrons subtracts, is unchecked, as are the density, the permittivity and the bonds.", "properties": {}}, "caveats": ["The potential feels no long-range field, and it sets where the ions near the interface end up, and so the interface's dipole. Melting eight pairs again in r²SCAN moved their mean barriers by up to 0.7 eV, and the standard errors leave that out.", "A stack has a gap if r²SCAN gives it over 0.3 eV at its one k-point. The others are averaged in, and the mean is unsound if they are the majority.", "By our own rule, a cell is partly crystallised if its cations' strongest Bragg peak is over half a perfect crystal's. Glassy ones have 0.15 to 0.4 of it, and some lie between.", "The hybrid's gaps of these glasses can miss those of real films by about 2 eV either way. Silica's is 9.9 eV against a measured 8.9 (Afanas'ev and Stesmans, 2000)."], "against_photoemission": "This very pair wasn't compared. In the check's AlLaO₃ on Si, the insulator's conduction edge over the channel's valence edge is within 0.1 eV of one group's measured value, and the barrier for holes is 0.36 eV above what follows from that group's gap of the insulator. In the check's LaLuO₃ on Si, the insulator's conduction edge over the channel's valence edge is 0.12 eV below one group's measured value, and the barrier for holes is 0.21 eV above what follows from that group's gap of the insulator. In the check's LaScO₃ on Si, the insulator's conduction edge over the channel's valence edge is 0.18 eV below one group's measured value, and the barrier for holes is within 0.1 eV of what follows from that group's gap of the insulator. This design may miss by another amount.", "this_stack": {"electron_barrier_ev": 2.071, "hole_barrier_ev": 2.65, "r2scan_gap_at_one_k_point_ev": 1.099}, "mean_of_all_stacks": {"electron_barrier_ev": 2.371, "hole_barrier_ev": 2.349, "percent_with_a_gap": 80.0}, "partly_crystallised": false, "strongest_bragg_peak_of_the_cations": 0.353, "mean_atom_of_the_channel_faces": {"bonds_to_insulator_anions": 2.0, "bonds_to_insulator_cations": 0.0, "bonds_along_the_face": 0.0, "share_with_under_four_bonds": 0.0}, "largest_force_left_ev_angstrom": 0.344, "quench_ps": 13.8, "structure_from_learned_potential": {"lattice_angstrom": [[10.88, 0.0, 0.0], [0.0, 10.88, 0.0], [0.0, 0.0, 31.469]], "sites_fractional": [["Si", 0.0231, 0.0258, 0.4378], ["Si", 0.2488, 0.2228, 0.4347], ["Si", 0.0235, 0.5063, 0.4295], ["Si", 0.233, 0.7242, 0.4306], ["Si", 0.5369, 0.0022, 0.4354], ["Si", 0.7175, 0.2387, 0.4371], ["Si", 0.5211, 0.5218, 0.436], ["Si", 0.7392, 0.7243, 0.4312], ["Si", 0.1393, 0.3673, 0.3899], ["Si", 0.3836, 0.1092, 0.3925], ["Si", 0.1193, 0.8737, 0.392], ["Si", 0.3798, 0.6224, 0.3893], ["Si", 0.6185, 0.3749, 0.3909], ["Si", 0.8754, 0.1331, 0.3954], ["Si", 0.6369, 0.8705, 0.3879], ["Si", 0.8778, 0.6148, 0.3885], ["Si", 0.0004, 0.2507, 0.3478], ["Si", 0.2497, 0.9956, 0.3476], ["Si", 0.9968, 0.7504, 0.3464], ["Si", 0.2544, 0.4985, 0.3457], ["Si", 0.4956, 0.247, 0.3473], ["Si", 0.7578, 0.0047, 0.3472], ["Si", 0.5011, 0.7523, 0.3459], ["Si", 0.7477, 0.4947, 0.3461], ["Si", 0.125, 0.125, 0.3025], ["Si", 0.375, 0.375, 0.3025], ["Si", 0.125, 0.625, 0.3025], ["Si", 0.375, 0.875, 0.3025], ["Si", 0.625, 0.125, 0.3025], ["Si", 0.875, 0.375, 0.3025], ["Si", 0.625, 0.625, 0.3025], ["Si", 0.875, 0.875, 0.3025], ["Si", 0.0, 0.0, 0.2593], ["Si", 0.25, 0.25, 0.2593], ["Si", 0.0, 0.5, 0.2593], ["Si", 0.25, 0.75, 0.2593], ["Si", 0.5, 0.0, 0.2593], ["Si", 0.75, 0.25, 0.2593], ["Si", 0.5, 0.5, 0.2593], ["Si", 0.75, 0.75, 0.2593], ["Si", 0.125, 0.375, 0.2161], ["Si", 0.375, 0.125, 0.2161], ["Si", 0.125, 0.875, 0.2161], ["Si", 0.375, 0.625, 0.2161], ["Si", 0.625, 0.375, 0.2161], ["Si", 0.875, 0.125, 0.2161], ["Si", 0.625, 0.875, 0.2161], ["Si", 0.875, 0.625, 0.2161], ["Si", 0.0, 0.25, 0.1729], ["Si", 0.25, 0.0, 0.1729], ["Si", 0.0, 0.75, 0.1729], ["Si", 0.25, 0.5, 0.1729], ["Si", 0.5, 0.25, 0.1729], ["Si", 0.75, 0.0, 0.1729], ["Si", 0.5, 0.75, 0.1729], ["Si", 0.75, 0.5, 0.1729], ["Si", 0.125, 0.125, 0.1296], ["Si", 0.375, 0.375, 0.1296], ["Si", 0.125, 0.625, 0.1296], ["Si", 0.375, 0.875, 0.1296], ["Si", 0.625, 0.125, 0.1296], ["Si", 0.875, 0.375, 0.1296], ["Si", 0.625, 0.625, 0.1296], ["Si", 0.875, 0.875, 0.1296], ["Si", 0.9992, 0.0004, 0.0859], ["Si", 0.2498, 0.2524, 0.0858], ["Si", 0.0024, 0.5008, 0.0865], ["Si", 0.2524, 0.7483, 0.0883], ["Si", 0.4976, 0.0027, 0.0868], ["Si", 0.7521, 0.2485, 0.0858], ["Si", 0.5013, 0.5006, 0.0848], ["Si", 0.7495, 0.7504, 0.0858], ["Si", 0.1337, 0.3829, 0.042], ["Si", 0.373, 0.128, 0.0427], ["Si", 0.1277, 0.8707, 0.0462], ["Si", 0.3762, 0.6321, 0.0424], ["Si", 0.6315, 0.3763, 0.042], ["Si", 0.8772, 0.1249, 0.0407], ["Si", 0.623, 0.8777, 0.0439], ["Si", 0.8816, 0.6307, 0.0436], ["Si", 0.991, 0.2759, 0.0012], ["Si", 0.2649, 0.9786, 0.0035], ["Si", 0.0232, 0.7363, 0.0004], ["Si", 0.2326, 0.5319, 0.9967], ["Si", 0.516, 0.2305, 0.999], ["Si", 0.7204, 0.0196, 0.9998], ["Si", 0.4792, 0.7827, 0.9992], ["Si", 0.7883, 0.487, 0.9998], ["La", 0.0142, 0.7574, 0.5053], ["La", 0.449, 0.3241, 0.8654], ["La", 0.574, 0.2721, 0.7431], ["O", 0.1965, 0.0192, 0.9602], ["O", 0.9501, 0.1615, 0.6804], ["La", 0.484, 0.7363, 0.5115], ["Si", 0.2601, 0.7696, 0.5753], ["O", 0.4434, 0.8519, 0.8745], ["La", 0.5088, 0.2846, 0.5276], ["O", 0.6291, 0.2501, 0.8244], ["O", 0.1837, 0.38, 0.6424], ["O", 0.0597, 0.5799, 0.5422], ["O", 0.2463, 0.9886, 0.8292], ["O", 0.4129, 0.6552, 0.8103], ["Si", 0.1306, 0.9522, 0.7371], ["O", 0.6388, 0.8012, 0.5542], ["O", 0.4752, 0.2911, 0.9543], ["O", 0.6236, 0.6334, 0.4491], ["O", 0.512, 0.0668, 0.7854], ["O", 0.8068, 0.7833, 0.4721], ["O", 0.7072, 0.0229, 0.8401], ["Si", 0.4186, 0.9991, 0.5927], ["O", 0.045, 0.9085, 0.6974], ["O", 0.3877, 0.8564, 0.5767], ["O", 0.1223, 0.6294, 0.9864], ["O", 0.3738, 0.3793, 0.5668], ["O", 0.4744, 0.822, 0.7241], ["O", 0.8926, 0.8313, 0.5621], ["O", 0.0041, 0.5407, 0.867], ["O", 0.9708, 0.4465, 0.4721], ["O", 0.5058, 0.1023, 0.8719], ["La", 0.7405, 0.1433, 0.6276], ["La", 0.0255, 0.8969, 0.6171], ["O", 0.3902, 0.3169, 0.794], ["Si", 0.1705, 0.4348, 0.6906], ["O", 0.6528, 0.0945, 0.6978], ["La", 0.2283, 0.4621, 0.5163], ["La", 0.1761, 0.1043, 0.5322], ["O", 0.5404, 0.5095, 0.8905], ["La", 0.3165, 0.0261, 0.8955], ["O", 0.1276, 0.6146, 0.4466], ["La", 0.7513, 0.9538, 0.5206], ["O", 0.1563, 0.3211, 0.7241], ["O", 0.1363, 0.1256, 0.4498], ["La", 0.3251, 0.5085, 0.7705], ["O", 0.0409, 0.0331, 0.7691], ["La", 0.4272, 0.416, 0.6402], ["O", 0.17, 0.8282, 0.7619], ["O", 0.1898, 0.7316, 0.6185], ["O", 0.6376, 0.5586, 0.639], ["La", 0.1703, 0.1633, 0.6584], ["O", 0.7785, 0.7662, 0.7078], ["O", 0.0525, 0.2767, 0.82], ["La", 0.9172, 0.3234, 0.72], ["La", 0.9796, 0.7, 0.7235], ["La", 0.7391, 0.763, 0.6201], ["O", 0.7964, 0.7533, 0.8619], ["La", 0.4035, 0.8615, 0.7928], ["O", 0.7385, 0.5341, 0.954], ["La", 0.8289, 0.992, 0.7202], ["O", 0.7753, 0.6024, 0.7962], ["O", 0.4648, 0.4854, 0.4826], ["O", 0.5265, 0.9296, 0.4802], ["O", 0.3151, 0.6482, 0.5522], ["O", 0.9833, 0.9846, 0.4858], ["La", 0.0518, 0.8797, 0.8298], ["La", 0.0869, 0.3423, 0.8897], ["La", 0.8659, 0.1795, 0.8305], ["O", 0.5251, 0.472, 0.7348], ["O", 0.527, 0.7269, 0.9542], ["La", 0.6133, 0.6641, 0.7353], ["O", 0.6205, 0.3436, 0.5997], ["Si", 0.5875, 0.1055, 0.8279], ["O", 0.1006, 0.5873, 0.7878], ["O", 0.3753, 0.8859, 0.9855], ["O", 0.3077, 0.2632, 0.4806], ["La", 0.9779, 0.0149, 0.9454], ["O", 0.7584, 0.9693, 0.9531], ["O", 0.7541, 0.3584, 0.669], ["O", 0.3196, 0.0201, 0.6312], ["O", 0.5527, 0.0057, 0.6155], ["O", 0.6266, 0.12, 0.4506], ["O", 0.0388, 0.5068, 0.6927], ["O", 0.617, 0.1238, 0.9896], ["O", 0.0417, 0.2272, 0.9563], ["Si", 0.12, 0.5846, 0.8384], ["O", 0.2851, 0.7739, 0.4747], ["La", 0.4618, 0.0108, 0.6897], ["O", 0.9373, 0.7028, 0.6446], ["La", 0.8927, 0.338, 0.5306], ["O", 0.1602, 0.8602, 0.5513], ["O", 0.7278, 0.3075, 0.4826], ["La", 0.0432, 0.5551, 0.6125], ["O", 0.7999, 0.204, 0.7597], ["O", 0.3005, 0.504, 0.9517], ["O", 0.993, 0.0364, 0.8759], ["O", 0.9752, 0.8076, 0.9596], ["O", 0.8383, 0.4589, 0.5966], ["La", 0.6476, 0.882, 0.8927], ["La", 0.2174, 0.1836, 0.7925], ["O", 0.8863, 0.3787, 0.9903], ["Si", 0.7724, 0.7479, 0.8098], ["O", 0.2874, 0.5218, 0.6965], ["La", 0.3684, 0.6558, 0.8826], ["O", 0.0871, 0.0944, 0.5967], ["O", 0.2456, 0.0406, 0.7245], ["O", 0.2362, 0.4899, 0.8506], ["O", 0.8836, 0.8228, 0.7857], ["O", 0.787, 0.1431, 0.5555], ["O", 0.1696, 0.7172, 0.8577], ["O", 0.0969, 0.2997, 0.5376], ["O", 0.8191, 0.9519, 0.643], ["O", 0.3996, 0.0981, 0.5547], ["La", 0.7876, 0.5181, 0.8739], ["O", 0.2656, 0.2218, 0.8736], ["La", 0.5237, 0.5036, 0.9629], ["Si", 0.716, 0.4363, 0.626], ["O", 0.4246, 0.2456, 0.6812], ["O", 0.6364, 0.8003, 0.7997], ["O", 0.864, 0.331, 0.8813]]}, "structure_after_r2scan": {"lattice_angstrom": [[10.88, 0.0, 0.0], [0.0, 10.88, 0.0], [0.0, 0.0, 31.469]], "sites_fractional": [["Si", 0.0207, 0.0232, 0.4359], ["Si", 0.2467, 0.2216, 0.4345], ["Si", 0.0226, 0.5206, 0.4268], ["Si", 0.234, 0.7321, 0.4284], ["Si", 0.5371, 0.0039, 0.434], ["Si", 0.7215, 0.2373, 0.4352], ["Si", 0.5159, 0.5248, 0.4347], ["Si", 0.7367, 0.7255, 0.4292], ["Si", 0.137, 0.3697, 0.3911], ["Si", 0.3828, 0.1113, 0.392], ["Si", 0.1183, 0.876, 0.3899], ["Si", 0.3777, 0.6249, 0.3877], ["Si", 0.6181, 0.3757, 0.3912], ["Si", 0.8758, 0.1325, 0.3938], ["Si", 0.635, 0.8718, 0.3866], ["Si", 0.8766, 0.6212, 0.3854], ["Si", 0.0016, 0.2519, 0.3475], ["Si", 0.2503, 0.9974, 0.3468], ["Si", 0.998, 0.7529, 0.3446], ["Si", 0.2527, 0.4981, 0.3456], ["Si", 0.4966, 0.2477, 0.3471], ["Si", 0.7573, 0.0046, 0.3464], ["Si", 0.5009, 0.7523, 0.345], ["Si", 0.7466, 0.4947, 0.3456], ["Si", 0.125, 0.125, 0.3025], ["Si", 0.375, 0.375, 0.3025], ["Si", 0.125, 0.625, 0.3025], ["Si", 0.375, 0.875, 0.3025], ["Si", 0.625, 0.125, 0.3025], ["Si", 0.875, 0.375, 0.3025], ["Si", 0.625, 0.625, 0.3025], ["Si", 0.875, 0.875, 0.3025], ["Si", 0.0, 0.0, 0.2593], ["Si", 0.25, 0.25, 0.2593], ["Si", 0.0, 0.5, 0.2593], ["Si", 0.25, 0.75, 0.2593], ["Si", 0.5, 0.0, 0.2593], ["Si", 0.75, 0.25, 0.2593], ["Si", 0.5, 0.5, 0.2593], ["Si", 0.75, 0.75, 0.2593], ["Si", 0.125, 0.375, 0.2161], ["Si", 0.375, 0.125, 0.2161], ["Si", 0.125, 0.875, 0.2161], ["Si", 0.375, 0.625, 0.2161], ["Si", 0.625, 0.375, 0.2161], ["Si", 0.875, 0.125, 0.2161], ["Si", 0.625, 0.875, 0.2161], ["Si", 0.875, 0.625, 0.2161], ["Si", 0.0, 0.25, 0.1729], ["Si", 0.25, 0.0, 0.1729], ["Si", 0.0, 0.75, 0.1729], ["Si", 0.25, 0.5, 0.1729], ["Si", 0.5, 0.25, 0.1729], ["Si", 0.75, 0.0, 0.1729], ["Si", 0.5, 0.75, 0.1729], ["Si", 0.75, 0.5, 0.1729], ["Si", 0.125, 0.125, 0.1296], ["Si", 0.375, 0.375, 0.1296], ["Si", 0.125, 0.625, 0.1296], ["Si", 0.375, 0.875, 0.1296], ["Si", 0.625, 0.125, 0.1296], ["Si", 0.875, 0.375, 0.1296], ["Si", 0.625, 0.625, 0.1296], ["Si", 0.875, 0.875, 0.1296], ["Si", 0.9977, 0.001, 0.0858], ["Si", 0.2488, 0.2528, 0.0855], ["Si", 0.0012, 0.5008, 0.0859], ["Si", 0.2506, 0.749, 0.0883], ["Si", 0.496, 0.0031, 0.0868], ["Si", 0.7508, 0.2489, 0.0858], ["Si", 0.501, 0.5005, 0.0849], ["Si", 0.7488, 0.7504, 0.0855], ["Si", 0.1302, 0.3808, 0.041], ["Si", 0.3696, 0.1258, 0.0423], ["Si", 0.1235, 0.8691, 0.0463], ["Si", 0.3723, 0.6295, 0.0424], ["Si", 0.6287, 0.3744, 0.0414], ["Si", 0.8727, 0.1237, 0.0405], ["Si", 0.619, 0.8765, 0.044], ["Si", 0.8775, 0.6284, 0.0426], ["Si", 0.9858, 0.2739, 0.0004], ["Si", 0.2604, 0.9759, 0.0035], ["Si", 0.0198, 0.7338, 1.0], ["Si", 0.2282, 0.5303, 0.996], ["Si", 0.511, 0.2289, 0.9985], ["Si", 0.7132, 0.0191, 0.9997], ["Si", 0.4741, 0.7811, 0.9996], ["Si", 0.7844, 0.4844, 0.9982], ["La", 0.9992, 0.7449, 0.506], ["La", 0.4235, 0.3152, 0.8684], ["La", 0.5532, 0.2588, 0.7458], ["O", 0.1884, 0.0139, 0.9605], ["O", 0.9321, 0.1604, 0.6831], ["La", 0.4746, 0.7363, 0.5097], ["Si", 0.2458, 0.7661, 0.5727], ["O", 0.4267, 0.8412, 0.8738], ["La", 0.5156, 0.2583, 0.5378], ["O", 0.6055, 0.2389, 0.8272], ["O", 0.1629, 0.3731, 0.6437], ["O", 0.037, 0.5605, 0.5431], ["O", 0.225, 0.9735, 0.8264], ["O", 0.3905, 0.6426, 0.8105], ["Si", 0.1057, 0.9446, 0.7363], ["O", 0.6287, 0.7987, 0.5532], ["O", 0.4645, 0.2901, 0.9545], ["O", 0.6214, 0.6346, 0.4463], ["O", 0.4842, 0.058, 0.7889], ["O", 0.8016, 0.7834, 0.4707], ["O", 0.6773, 0.0076, 0.8426], ["Si", 0.3957, 0.991, 0.5927], ["O", 0.0209, 0.9051, 0.6959], ["O", 0.3751, 0.8474, 0.5759], ["O", 0.1203, 0.6296, 0.9851], ["O", 0.3674, 0.3696, 0.5696], ["O", 0.448, 0.8088, 0.7204], ["O", 0.8841, 0.8232, 0.5614], ["O", 0.9779, 0.5312, 0.8658], ["O", 0.9472, 0.4843, 0.4684], ["O", 0.4793, 0.0969, 0.8756], ["La", 0.7201, 0.1435, 0.6304], ["La", 0.0143, 0.8927, 0.6167], ["O", 0.3698, 0.3093, 0.7953], ["Si", 0.1447, 0.4285, 0.6919], ["O", 0.6275, 0.086, 0.6983], ["La", 0.2372, 0.4495, 0.5185], ["La", 0.1565, 0.0993, 0.5311], ["O", 0.5246, 0.5018, 0.8903], ["La", 0.2913, 0.0116, 0.893], ["O", 0.1296, 0.6234, 0.4447], ["La", 0.7381, 0.9529, 0.5214], ["O", 0.1397, 0.3157, 0.7258], ["O", 0.1348, 0.1219, 0.4469], ["La", 0.3017, 0.4965, 0.7707], ["O", 0.0163, 0.0242, 0.7687], ["La", 0.4113, 0.4082, 0.6485], ["O", 0.1412, 0.8169, 0.7595], ["O", 0.1771, 0.7244, 0.6157], ["O", 0.623, 0.561, 0.6459], ["La", 0.1422, 0.1576, 0.6585], ["O", 0.7561, 0.7643, 0.7039], ["O", 0.0216, 0.2667, 0.815], ["La", 0.9034, 0.3131, 0.7281], ["La", 0.9578, 0.6923, 0.7237], ["La", 0.7273, 0.7589, 0.6202], ["O", 0.7556, 0.7357, 0.858], ["La", 0.3888, 0.848, 0.7907], ["O", 0.7319, 0.5302, 0.9525], ["La", 0.8055, 0.9832, 0.7203], ["O", 0.7515, 0.5922, 0.7893], ["O", 0.4554, 0.4973, 0.481], ["O", 0.5309, 0.9317, 0.479], ["O", 0.2952, 0.6487, 0.5461], ["O", 0.9808, 0.9813, 0.4837], ["La", 0.0316, 0.8668, 0.8278], ["La", 0.0591, 0.3303, 0.8867], ["La", 0.8398, 0.1606, 0.8318], ["O", 0.4934, 0.456, 0.7276], ["O", 0.5238, 0.7269, 0.9543], ["La", 0.5911, 0.6512, 0.7275], ["O", 0.604, 0.3439, 0.6079], ["Si", 0.5605, 0.0951, 0.8315], ["O", 0.0776, 0.5821, 0.7881], ["O", 0.3706, 0.8837, 0.9849], ["O", 0.3053, 0.2593, 0.4801], ["La", 0.9684, 0.0094, 0.9455], ["O", 0.7507, 0.9635, 0.9535], ["O", 0.7433, 0.3608, 0.6751], ["O", 0.288, 0.0097, 0.6286], ["O", 0.5256, 0.0027, 0.6174], ["O", 0.6287, 0.1204, 0.4477], ["O", 0.0099, 0.4945, 0.6936], ["O", 0.6139, 0.1252, 0.9872], ["O", 0.0338, 0.2224, 0.9553], ["Si", 0.0966, 0.576, 0.8388], ["O", 0.2916, 0.791, 0.4702], ["La", 0.4348, 0.0014, 0.6883], ["O", 0.9276, 0.702, 0.6454], ["La", 0.8921, 0.3778, 0.5279], ["O", 0.1473, 0.8588, 0.5492], ["O", 0.7449, 0.2996, 0.481], ["La", 0.0304, 0.552, 0.6146], ["O", 0.7727, 0.1874, 0.7619], ["O", 0.2943, 0.503, 0.9506], ["O", 0.9792, 0.0258, 0.8753], ["O", 0.9707, 0.8032, 0.9588], ["O", 0.8175, 0.4655, 0.6003], ["La", 0.628, 0.8672, 0.8972], ["La", 0.1962, 0.1725, 0.7924], ["O", 0.8847, 0.3788, 0.9875], ["Si", 0.7426, 0.7358, 0.8054], ["O", 0.2551, 0.5236, 0.6975], ["La", 0.3483, 0.6458, 0.8823], ["O", 0.057, 0.0963, 0.5946], ["O", 0.2219, 0.0321, 0.7239], ["O", 0.2111, 0.4793, 0.8507], ["O", 0.8583, 0.8141, 0.7848], ["O", 0.7045, 0.1405, 0.5565], ["O", 0.1464, 0.7074, 0.8589], ["O", 0.0802, 0.2967, 0.5295], ["O", 0.8029, 0.9511, 0.64], ["O", 0.3796, 0.0871, 0.5537], ["La", 0.7614, 0.5058, 0.8718], ["O", 0.2382, 0.2093, 0.8712], ["La", 0.5168, 0.5016, 0.9629], ["Si", 0.7017, 0.4381, 0.6326], ["O", 0.4004, 0.2314, 0.6836], ["O", 0.6122, 0.7908, 0.7905], ["O", 0.8409, 0.3182, 0.8799]]}, "definitions": "The barrier for holes is the channel's valence edge less the insulator's, and that for electrons is the insulator's conduction edge less the channel's. By our own rule, the glass's valence edge passes over one filled level for every 20 anions, which in oxides usually puts it 0.2 to 0.7 eV under the highest, and with nitrogen can put it further. Its conduction edge passes over up to as many empty levels that are spread over fewer than ten atoms.", "run_times": ["r²SCAN and HSE06 on the channel's crystal in our DFT code (8 atoms): 26 s on 16 vCPUs (Intel Xeon).", "melt, quench and vibrations of the glass with PET-MAD, 6 runs (91 atoms): 763 to 1,144 s each on 4 vCPUs (Intel Xeon).", "r²SCAN relaxation of the glass in our DFT code, 6 runs (91 atoms): 180 to 575 s each on 16 vCPUs (AMD EPYC, Intel Xeon).", "levels of the glass in our DFT code, once with HSE06 and twice with dielectric-dependent PBE0, 6 runs (91 atoms): 192 to 446 s each on 16 vCPUs (AMD EPYC, Intel Xeon).", "melt and quench of the insulator on the channel with PET-MAD, 10 runs (208 atoms): 545 to 1,108 s each on 16 vCPUs (AMD EPYC, Intel Xeon).", "r²SCAN relaxation of the stack in our DFT code, 10 runs (208 atoms): 118 to 236 s each on 16 vCPUs (AMD EPYC, Intel Xeon)."]}